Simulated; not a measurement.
{"formula": "La2CuPuS5", "space_group": "Cmc2_1", "property": "band gap", "method": {"name": "HSE06, without phonons or spin–orbit coupling", "program": "dft", "known_error": "We have no test on such magnets, and in our tests on four magnetic dioxides of actinides HSE06 missed the measured gap by 0.3 eV on average."}, "notes": ["The least direct gap is taken within one spin.", "HSE06 with spin–orbit coupling isn't set up here for magnets.", "Spin–orbit coupling, which is left out, splits a partly filled f shell, and may change this gap markedly.", "Coordinates of k are in the reciprocal axes of the conventional cell.", "The remaining notes are on the crystal's structure and ground state.", "A partly filled 5f shell has several states in r²SCAN, and a calculation can end in one that is up to 0.1 eV per atom above the lowest, with another gap and another ranking of the magnetic orders.", "r²SCAN puts the filled 5f levels of plutonium too high and the empty ones too low, which can close a gap, and then makes its magnetic order unreliable.", "r²SCAN can give a metal moments that are too large, or that the real one lacks, and can choose the wrong order."], "caution": "The crystal's structure or ground state is in some doubt; see the notes after the results.", "structure": {"cell": {"a": 3.998, "b": 16.663, "c": 12.166}, "sites": [["La", "4a", 0, 0.1143, 0], ["La", "4a", 0, 0.1191, 0.3482], ["Cu", "4a", 0, 0.4523, 0.2721], ["Pu", "4a", 0, 0.1785, 0.6668], ["S", "4a", 0, 0.0149, 0.6853], ["S", "4a", 0, 0.2997, 0.0057], ["S", "4a", 0, 0.3163, 0.3292], ["S", "4a", 0, 0.3441, 0.6743], ["S", "4a", 0, 0.4927, 0.9427]], "relaxed_in": "r²SCAN", "starting_structure": "a calculated one from the Alexandria database"}, "values": {"band_gap_eV": 0.31, "gap_type": "indirect", "valence_top_at": "Γ", "conduction_bottom_at": "zone-boundary point k = (0, 1, 0)", "least_direct_gap_eV": 0.39, "least_direct_gap_at": "zone-boundary point k = (0, 1, 0)", "band_gap_with_spin_orbit_eV": null}, "ground_state": {"method": "r²SCAN", "program": "dft", "energy_above_hull_meV_per_atom": 16, "band_gap_eV": 0.0, "band_gap_with_spin_orbit_eV": 0.0, "magnetic_order": "ferromagnetic", "kind_of_order_is_decided_in_this_method": false}, "notes_on_the_results": {"notes": ["Both edges belong to the majority spin.", "The remaining notes are on the crystal's structure and ground state.", "The ground state's moments on plutonium are the spins alone, without the orbital moments that spin–orbit coupling brings. The real moments on plutonium, and their order, may be quite different, or they may vanish.", "The magnetic order is undecided, since the lowest states are too close to rank with confidence.", "The ground state's bands, in r²SCAN, touch or overlap only slightly, and that functional can close a real gap.", "Spin–orbit coupling takes the ground state's density of states at the Fermi level from 0.04 to 0.07 per eV per atom."]}, "run_times": {"this_property": ["HSE06 single point with band energies, 3 runs (18 atoms, 48 k-points, spin-polarised): from 37 min to 64 min (both of those: bands at 4 k-points) on 32 vCPUs (AMD EPYC), summing to 2.5 h.", "PBEsol+U single point, 2 runs (18 atoms, 8 k-points, spin-polarised): 20 s to 2.5 min each on 4 vCPUs (AMD EPYC).", "PBEsol+U search for the lowest filling of the orbitals (18 atoms, 8 k-points, spin-polarised, light settings): 2.3 min on 4 vCPUs (AMD EPYC).", "Together these used 80 vCPU-hours."]}}